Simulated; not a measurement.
{"step": "H in the O vacancy + H on a nearby anion → the vacancy + H₂, in a cell of charge +2", "site": "a vacancy of O", "place": "1.5 Å into the amorphous Al₂O₃ from interface 1, monolayer MoS₂ under amorphous Al₂O₃", "stack": "amorphous Al₂O₃ on monolayer MoS₂", "series": ["the reactions of one O vacancy (at O134, a vacancy of O) in a stack of amorphous Al₂O₃ on monolayer MoS₂, by the reagent"], "model": "The clean cell has 210 atoms and is 12.7 × 11.0 Å in the plane. It repeats 6 Å of monolayer MoS₂ and 13 Å of amorphous Al₂O₃, with no vacuum. The periodic stack alternates unstrained monolayer MoS₂ with amorphous Al₂O₃, whose outermost O atoms are 11 Å apart, across van der Waals gaps. The oxide's faces have 2.9 hydroxyl groups per nm². The oxide was melted and quenched alone, between flat walls, on the learned potential NEP89, and then annealed on the learned potential PET-MAD, while a restraint kept the film from polarising along the normal. This one was chosen from 8 that r²SCAN+rVV10 relaxed, by their energies, gaps, built-in fields and odd coordinations. r²SCAN+rVV10 aged it by keeping whichever of 168 local disturbances lowered it, and relaxed its atoms and its period. It is one model of many possible local structures. The disorder of so small a cell leaves a built-in field of about 0.4 V/nm in the film, in HSE06, which shifts its levels with depth.", "method": "Plane-wave PAW DFT in our DFT code, with waves that fade out about a cutoff of 510 eV and end at 561, the one k-point (¼, ¼, ¼) and 0.01 eV of Gaussian smearing. A model of springs sketched routes for this step, with its possible partners and the sides from which they meet. A learned potential followed those, and proposed 4 routes. The meta-GGA r²SCAN took a single point at each one's top, and relaxed the ends of each, with all atoms free in a fixed lattice. It ran a climbing-image nudged elastic band of five inner images on 2 of them, and the one with about the lowest top is given, with a preference for the named bonds and for low ends. The screened hybrid HSE06 then relaxed that route's ends and band again. The values in the double range-separated hybrid HISS are single points on HSE06's structures. In this stack r²SCAN has rVV10 and HSE06 has D3(BJ), and the others have no dispersion. A charge's periodic images are removed by this study's own solution of Komsa and Pasquarello's model for layered dielectrics. A band edge is the bulk's in the same functional, lined up by the potential in its layer. In the model that corrects for periodic images, the sheet has its bulk crystal's permittivities over one layer's spacing, and a further 0.6 Å of vacuum, with smoothed edges, parts it from the insulator on each side. That width was fitted to the far atoms' potentials in 58 charged states of such stacks with glasses, and in five with h-BN. Every functional's start, top and end were solved with a search for lower electronic states. This is one step at one site of one model, and another mechanism can be lower. The energies have no vibrations, tunnelling or temperature.", "known_errors": "Against 10 measured activation energies of H₂'s reaction with dangling bonds and of the H's loss, with zero-point terms, HSE06 was 0.35 eV off on average (16% of their size). That missed our marks, but beat predicting no change between like cases. The others' mean misses were: HISS 0.36 eV (17%), r²SCAN 0.39 eV (18%). At the Si and Ge of a channel, its barriers counted from H₂ in the gas were on average 0.33 eV too low (21%), and its energies to free an H atom 0.48 eV too high (18%). Some of the measured barriers count from H₂ dissolved in the oxide, which could move that first error by 0.1 eV (6%) either way. Those are all in Si, SiGe, SiC or SiO₂, and no other material's, passivant's or step's energy was checked. In 162 cases drawn at random, a wider search from another seed found a top over 0.1 eV lower in r²SCAN for 11, by up to 1.05 eV (65% of its barrier). In 124 cases, VASP's r²SCAN barrier on the same structures differed by 0.01 eV on average (0.9%).", "notes": ["In HSE06 and r²SCAN an atom over 5 Å away moves by over 0.4 Å between the ends, so the energies may include a change in the stack itself.", "In r²SCAN another route's end, with the products placed otherwise, lies 0.79 eV under this one's, so the barrier from there is that much higher."], "conventions": "The reaction energy is the end's less the start's. Each is this route's own local minimum, with the reactants or the products side by side, and their lowest form can lie well under it. Atoms keep their numbers in the clean stack, but for added ones and the site's own H, which follow those, and z runs across the layers. Each near atom is given in one periodic image, so a bond may cross the cell's edge. An IAO charge is an atom's charge in our DFT code's intrinsic atomic orbitals. This thin cell's gap is wider than the bulk's, so it can hold a carrier on atoms that it would leave in a thick layer.", "bonds_in_HSE06": {"broken": ["Al90–H211", "O152–H212"], "formed": ["Al58–O141", "H211–H212"]}, "barrier_eV": {"HSE06": 1.52, "HISS": 1.61, "r²SCAN": 1.43}, "reverse_barrier_eV": {"HSE06": 0.69, "HISS": 0.79, "r²SCAN": 0.69}, "reaction_energy_eV": {"HSE06": 0.83, "HISS": 0.82, "r²SCAN": 0.74}, "agreement_of_the_functionals": {"spread_of_the_barrier": "0.18 eV, or 12% of HSE06's barrier", "all_give_the_reaction_energy_one_sign": true}, "paths": {"HSE06": {"distance_along_it_angstrom": [0.0, 0.71, 1.41, 2.19, 3.01, 3.87, 4.92], "uncorrected_energy_eV": [0.0, 0.0, 0.06, 0.42, 1.49, 0.9, 0.8], "lengths_angstrom": {"Al58–O141": [2.76, 2.13, 2.12, 2.11, 2.11, 2.11, 2.11], "Al82–H211": [2.37, 2.38, 2.32, 2.63, 3.01, 2.8, 2.6], "Al88–H211": [2.73, 2.73, 2.84, 2.86, 2.86, 3.0, 3.51], "Al90–H211": [1.62, 1.62, 1.62, 1.62, 1.81, 2.32, 2.32], "O152–H212": [0.97, 0.97, 0.97, 0.97, 1.32, 2.19, 2.62], "H211–H212": [3.11, 3.12, 2.82, 1.99, 1.0, 0.76, 0.76]}}, "r²SCAN": {"distance_along_it_angstrom": [0.0, 0.86, 2.04, 2.26, 3.15, 4.53, 4.98], "uncorrected_energy_eV": [0.0, -0.01, 0.23, 0.34, 1.4, 0.73, 0.71], "lengths_angstrom": {"Al58–O141": [2.72, 2.1, 2.1, 2.1, 2.1, 2.1, 2.1], "Al82–H211": [2.36, 2.35, 2.43, 2.53, 2.97, 2.61, 2.55], "Al88–H211": [2.71, 2.72, 2.85, 2.83, 2.82, 3.28, 3.48], "Al90–H211": [1.63, 1.63, 1.62, 1.62, 1.82, 2.37, 2.4], "O152–H212": [0.97, 0.97, 0.98, 0.98, 1.31, 2.48, 2.66], "H211–H212": [3.17, 3.18, 2.35, 2.12, 1.02, 0.76, 0.76]}}}, "hydrogen's_vibrations_in_r²SCAN": {"moving_atoms_with_all_others_held": ["H211", "H212"], "harmonic_modes_per_cm": {"start": [279, 675, 756, 975, 1720, 3561], "top": ["1097i", 494, 898, 1235, 1697, 1856], "end": [242, 287, 378, 433, 669, 4189]}, "zero_point_energy_to_add_eV": {"barrier": {"H": -0.111, "D": -0.078}, "reverse_barrier": {"H": -0.001, "D": -0.001}, "reaction_energy": {"H": -0.11, "D": -0.078}}}, "rates": {"about": "Estimates as (kT/h) exp(−barrier/kT), with any zero-point term above, and with no entropy or tunnelling. They are for atoms that already lie as at that end, so the supply of a reactant isn't in them. A barrier under 0.15 eV has none, nor has a path with no top between its ends, or an end that is held or that lies over a dip. The isotope ratio is from the harmonic partition functions of the modes above. An error of 0.1 eV is a factor of 18 at 125 °C, and of 6 at 400 °C.", "forward at 125 °C": {"log10_per_second": {"HSE06": -4.9, "HISS": -6.1, "r²SCAN": -3.8}, "spread_in_decades": 2.3, "rate_over_that_with_D_for_every_moving_H": 3.2}, "forward at 400 °C": {"log10_per_second": {"HSE06": 2.6, "HISS": 1.9, "r²SCAN": 3.3}, "spread_in_decades": 1.4, "rate_over_that_with_D_for_every_moving_H": 2.2}, "reverse at 125 °C": {"log10_per_second": {"HSE06": 4.2, "HISS": 2.9, "r²SCAN": 4.2}, "spread_in_decades": 1.3, "rate_over_that_with_D_for_every_moving_H": 1.9}, "reverse at 400 °C": {"log10_per_second": {"HSE06": 8.0, "HISS": 7.2, "r²SCAN": 8.0}, "spread_in_decades": 0.8, "rate_over_that_with_D_for_every_moving_H": 1.9}}, "electrons_in_HSE06": {"gap of monolayer MoS₂, eV": 2.12, "start": {"iao_charges": {"H211": -0.27, "H212": 0.4, "Al82": 1.32, "Al90": 1.22, "Al88": 1.37, "O152": -0.79}}, "top": {"iao_charges": {"H211": -0.2, "H212": 0.25, "Al82": 1.34, "Al90": 1.38, "Al88": 1.36, "O152": -0.89}}, "end": {"iao_charges": {"H211": 0.05, "H212": 0.04, "Al82": 1.33, "Al90": 1.41, "Al88": 1.37, "O152": -0.94}}}, "ends_in_HSE06": {"start": [{"atom": "H211", "bonds_angstrom": {"Al90": 1.622}}, {"atom": "H212", "bonds_angstrom": {"O152": 0.967}}, {"atom": "Al82", "bonds_angstrom": {"O136": 1.704, "O154": 1.74, "O124": 1.821, "O137": 1.874}, "bond_angles_degrees": [90.1, 94.4, 96.9, 112.7, 117.7, 128.1]}, {"atom": "Al90", "bonds_angstrom": {"H211": 1.622, "O115": 1.698, "O146": 1.82, "O152": 1.838}, "bond_angles_degrees": [103.8, 104.7, 111.1, 111.7, 111.9, 113.8]}, {"atom": "Al88", "bonds_angstrom": {"O140": 1.754, "O127": 1.788, "O124": 1.813, "O167": 1.82}, "bond_angles_degrees": [84.5, 97.4, 104.8, 105.0, 119.6, 146.7]}, {"atom": "O152", "bonds_angstrom": {"H212": 0.967, "Al90": 1.838, "Al63": 1.839}, "bond_angles_degrees": [112.6, 115.7, 122.7]}], "end": [{"atom": "H211", "bonds_angstrom": {"H212": 0.757}}, {"atom": "H212", "bonds_angstrom": {"H211": 0.757}}, {"atom": "Al82", "bonds_angstrom": {"O136": 1.7, "O154": 1.733, "O137": 1.805, "O124": 1.821}, "bond_angles_degrees": [93.2, 97.7, 101.7, 112.0, 116.1, 126.4]}, {"atom": "Al90", "bonds_angstrom": {"O152": 1.657, "O115": 1.68, "O146": 1.783}, "bond_angles_degrees": [105.4, 124.5, 130.0]}, {"atom": "Al88", "bonds_angstrom": {"O140": 1.75, "O127": 1.785, "O167": 1.801, "O124": 1.829}, "bond_angles_degrees": [84.6, 97.7, 103.2, 106.0, 122.7, 145.4]}, {"atom": "O152", "bonds_angstrom": {"Al90": 1.657, "Al63": 1.729}, "bond_angles_degrees": [125.9]}]}, "near_atoms_in_HSE06_angstrom": {"start": {"H212": [-0.81, 1.43, -0.43], "H211": [0.04, -1.46, 0.38], "O152": [-0.61, 1.21, 0.49], "Al90": [-1.09, -0.49, 1.03], "Al63": [0.9, 2.05, 1.11], "O127": [2.23, 0.99, 0.68], "Al88": [2.51, -0.68, 1.26], "S43": [-1.39, -0.58, -2.58], "O146": [-2.79, -0.9, 0.52], "O115": [-1.13, -0.63, 2.72], "H205": [-2.96, -0.93, -0.43], "O140": [1.62, -0.54, 2.77], "S15": [0.2, 2.16, -2.56], "O124": [2.48, -2.44, 0.86], "O182": [0.74, 2.1, 2.85], "Al82": [1.01, -3.47, 1.19], "Al60": [0.26, -1.53, 3.58], "O168": [1.03, 3.79, 0.64], "S4": [0.19, -3.29, -2.57], "O154": [0.29, -3.12, 2.74], "Al76": [1.99, 0.99, 3.74], "O136": [0.12, -4.42, 0.09], "O167": [4.27, -0.21, 1.21], "Al52": [4.04, 1.63, 1.32], "S46": [-2.98, 2.17, -2.56], "Al64": [-0.25, 5.07, 0.81], "Al102": [3.79, -3.67, 1.16], "O137": [1.92, -4.93, 1.94], "O129": [-0.62, 5.1, 2.56], "Al91": [5.52, -1.37, 1.61], "Al99": [0.44, -4.8, 3.59], "O141": [4.04, -2.54, -8.64], "Al58": [5.8, -3.48, 9.07]}, "top, those over 0.1 Å from the start": {"H212": [0.0, 0.0, 0.0], "H211": [-0.04, -1.0, 0.11], "O152": [-0.48, 1.15, 0.42], "Al90": [-1.3, -0.19, 1.14], "O146": [-2.89, -0.77, 0.57], "H205": [-3.1, -0.67, -0.37], "Al82": [1.07, -3.56, 1.24], "O141": [4.32, -2.7, -8.93], "Al58": [5.68, -3.43, 9.24]}, "end, those over 0.1 Å from the start": {"H212": [-0.16, -1.28, -0.1], "H211": [-0.56, -1.85, 0.2], "Al90": [-1.42, 0.05, 1.22], "O146": [-2.93, -0.66, 0.59], "H205": [-3.18, -0.49, -0.33], "Al82": [1.09, -3.56, 1.25], "O141": [4.33, -2.69, -8.93], "Al58": [5.68, -3.42, 9.24]}}, "other_routes_in_r²SCAN": ["Its top lies 0.07 eV over the given one's."], "run_times": ["r²SCAN relaxation in our DFT code (210 atoms): 71 s on 16 vCPUs (AMD EPYC).", "r²SCAN single point with a search for lower states in our DFT code, 4 runs (210 to 211 atoms): 210 to 466 s each on 16 vCPUs (AMD EPYC, Intel Xeon).", "sketches of the reaction's routes from a model of springs: 4 s on 2 vCPUs (AMD EPYC).", "searches for saddles and their ends with a learned potential, and not DFT (211 atoms): 39 s on one shared H100.", "r²SCAN single point in our DFT code, 4 runs (211 atoms): 38 to 71 s each on 16 vCPUs (AMD EPYC 9755, Intel Xeon, Intel Xeon 6975P-C).", "r²SCAN relaxation of a reaction's end in our DFT code, 8 runs (211 atoms): 103 to 388 s each on 16 vCPUs (AMD EPYC, Intel Xeon, Intel Xeon 6975P-C).", "r²SCAN elastic band in our DFT code, 2 runs (211 atoms): 590 to 1,273 s each on 16 vCPUs (AMD EPYC 9R45, Intel Xeon).", "HSE06 relaxation in our DFT code (210 atoms): 489 s on 16 vCPUs (AMD EPYC).", "HSE06 single point with a search for lower states in our DFT code (210 atoms): 40 s on one H200.", "HSE06 relaxation of a reaction's end in our DFT code, 2 runs (211 atoms): 661 to 813 s each on 16 vCPUs (Intel Xeon).", "HSE06 elastic band in our DFT code (211 atoms): 4,033 s on 16 vCPUs (Intel Xeon).", "HSE06 single point with a search for lower states in our DFT code, 3 runs (211 atoms): 1,092 to 3,399 s each on 16 vCPUs (AMD EPYC, Intel Xeon).", "HISS single point with a search for lower states in our DFT code, 3 runs (211 atoms): 1,241 to 2,163 s each on 16 vCPUs (AMD EPYC, Intel Xeon).", "HISS single point with a search for lower states in our DFT code (210 atoms): 93 s on one H200.", "r²SCAN displacements of hydrogen in our DFT code, 3 runs (211 atoms): 347 to 761 s each on 16 vCPUs (AMD EPYC 9755, Intel Xeon)."]}